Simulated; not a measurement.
{"formula": "Li3Sc3GeS8", "space_group": "R-3m", "property": "orbital make-up of the electronic states", "method": {"name": "r²SCAN, with Löwdin's projections of the states", "program": "our DFT code", "known_error": "In our tests on 61 crystals, our DFT code and VASP agreed within 0.05 eV on a centre and 1 point on a share nine times in ten, but another choice of orbitals often changes a share by 10 to 60% of itself, and typically moves a centre by 0.1 eV, or by 0.3 for an early metal's d and 0.7 for a metal's p."}, "notes": ["Our DFT code projects the states on free atoms' orbitals, made orthogonal by Löwdin's method, and our own script averages over energy, so counts and shares are approximate.", "A shell's centre is the mean energy of the middle 80% of its filled states, over all its element's atoms, and its marks are the means around their 10% and 90% points. Its count includes its share of the bonds, so a formally empty shell has one too.", "Energies are from the valence-band top, and states are counted down to −17 eV. A shell may have gaps between its marks, so its centre is a mean and needn't be a level. Weight in a distant band can pull a mark far out, and the centre too.", "The shares of the highest filled and the lowest empty state are means over any states that are degenerate with them. Those within 0.3 eV can differ, since a flatter band nearby can outweigh that state.", "The rest of the states lies in shells that aren't named, such as most elements' outer s, or in no orbital, as between the atoms. Most metals' empty p shells aren't projected on, so their neighbours' counts and shares take in part of that weight.", "The d shell of Sc is wide enough to take in part of the neighbours' states, so its weight in the filled states can be too high."], "caution": "The crystal's structure or ground state is in some doubt; see the notes after the results.", "structure": {"cell": {"a": 7.313, "c": 18.266}, "sites": [["Li", "9d", 0.5, 0, 0.5], ["Sc", "9e", 0.5, 0, 0], ["Ge", "3a", 0, 0, 0], ["S", "6c", 0, 0, 0.254], ["S", "18h", 0.157, 0.843, 0.077]], "relaxed_in": "r²SCAN", "starting_structure": "a calculated one from the Alexandria database"}, "values": {"filled_shells": {"Sc 3d": {"electrons_per_atom": 1.6, "centre_eV": null, "lower_mark_eV": null, "upper_mark_eV": -1.1}, "Ge 4s": {"electrons_per_atom": 1.2, "centre_eV": -8.91, "lower_mark_eV": -13.6, "upper_mark_eV": -7.1}, "Ge 4p": {"electrons_per_atom": 2.2, "centre_eV": null, "lower_mark_eV": null, "upper_mark_eV": -2.3}, "S 3p": {"electrons_per_atom": 4.8, "centre_eV": -2.05, "lower_mark_eV": -3.9, "upper_mark_eV": -0.6}}, "shares_within_0.3_eV_of_the_valence_band_top_percent": {"S 3p": 96, "Sc 3d": 2, "Ge 4p": 1, "the rest": 2}, "shares_within_0.3_eV_of_the_conduction_band_bottom_percent": {"Sc 3d": 36, "S 3p": 30, "Ge 4s": 28, "Ge 4p": 1, "the rest": 5}, "shares_of_the_highest_filled_state_percent": {"S 3p": 98, "Ge 4p": 1, "the rest": 1}, "shares_of_the_lowest_empty_state_percent": {"Sc 3d": 36, "Ge 4s": 31, "S 3p": 27, "the rest": 6}}, "ground_state": {"method": "r²SCAN", "program": "our DFT code", "energy_above_hull_meV_per_atom": 56, "magnetic_order": "none"}, "notes_on_the_results": {"notes": ["Part of Sc 3d lies far down, among the s bands, which pull its lower mark down to −9.3 eV, and can pull its centre too, which comes out at −2.66 eV, so neither is given as a value.", "Part of Ge 4p lies far down, among the s bands, which pull its lower mark down to −12.2 eV, and can pull its centre too, which comes out at −6.12 eV, so neither is given as a value.", "The remaining notes are on the crystal's structure and ground state.", "In r²SCAN, a gap as narrow as this crystal's is often half the real one, or less."]}, "run_times": {"this_property": ["Our DFT code, r²SCAN single point with density of states (15 atoms, 5×5×5 k-mesh, 10×10×10 k-mesh for the density of states): 18 s on 16 vCPUs (Intel Xeon)."]}}